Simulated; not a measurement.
{"formula": "SrSeO4", "space_group": "P2_1/c", "property": "large polarons", "method": {"name": "r²SCAN, by Fröhlich's model and Feynman's solution of it, from the band masses, the Born charges and the vibrations at Γ", "program": "dft", "known_error": "In our tests on six simple semiconductors and halides, the electrons' coupling lay within 20% of the value that follows from measurements in five (listed by Devreese, arXiv:cond-mat/0004497) and was half of it in CuCl (whose measured phonon we took from memory), and holes, edges of d or f bands and compounds of Pb, Bi or Po weren't tested."}, "notes": ["Spin–orbit coupling is left out. Where an edge is made of the levels of Se, other than s levels, it can change that carrier's mass severalfold, and the other values change with the mass.", "Masses are in electron masses, at the polar phonons' energy from each band edge, and α is the Fröhlich coupling. The model leaves out short-range forces, which can trap a carrier whatever its α.", "Here k is in the reciprocal vectors of the cell that is given.", "The remaining notes are on the crystal's structure and ground state.", "The gap in r²SCAN is typically 20 to 30% too narrow, by our tests."], "caution": "Some of these results are doubtful; see the notes after them.", "values": {"electron_frohlich_coupling": 3.23, "electron_polaron_binding_meV": 139, "electron_polaron_mass_m_e": 1.1, "hole_frohlich_coupling": null, "hole_polaron_binding_meV": null, "hole_polaron_mass_m_e": null, "mean_longitudinal_polar_phonon_meV": 41}, "structure": {"cell": {"a": 6.871, "b": 7.355, "c": 8.665, "beta": 127.03}, "sites": [["Sr", "4e", 0.1787, 0.1567, 0.2795], ["Se", "4e", 0.3085, 0.665, 0.1935], ["O", "4e", 0.1165, 0.6621, 0.6148], ["O", "4e", 0.1913, 0.5047, 0.2469], ["O", "4e", 0.3287, 0.6099, 0.0194], ["O", "4e", 0.4108, 0.2152, 0.1241]], "relaxed_in": "r²SCAN", "starting_structure": "a measured one from the Crystallography Open Database"}, "ground_state": {"method": "r²SCAN", "program": "dft", "energy_above_hull_meV_per_atom": 0, "magnetic_order": "none"}, "notes_on_the_results": {"notes": ["ε∞ is 2.85 and ε₀ is 8.21, and 1/ε∞ − 1/ε₀, as a mean over directions, is 0.228. The longitudinal polar modes that screen most lie between 22 and 116 meV. One mean stands for them only roughly.", "Electrons, at Γ: the conductivity mass is 0.54, and α uses ⟨√m⟩² = 0.54. Summed over the polar modes, α is 3.23, and with a mean phonon of 41 meV the length √(ħ/2mω) is 13.1 Å. The polaron is bound by 139 meV, and its mass is 1.1.", "Holes, at the zone-boundary point k = (0.5, 0, 0): the conductivity mass is 2.2, and α uses ⟨√m⟩² = 6.3. Summed over the polar modes, α is 11.06, and with a mean phonon of 41 meV the length √(ħ/2mω) is 3.8 Å. The polaron is bound by 650 meV, and its mass is 150. With the band's anisotropy, the coupling is taken to add to the polaron's mass as α = 9.08 would in a round band. By direction and band, the masses run from about 2.4 to 35 or more, so one mass stands for them only roughly. The polaron's binding and mass are unsure, since so strongly coupled a carrier may well trap itself and hop, which a large polaron's model doesn't describe. None of these numbers for the holes counts as a value, since in some directions their band turns back short of the energy at which its mass is fitted, which can make the conductivity mass several times too light."]}, "run_times": {"this_property": ["r²SCAN DFPT Γ-point phonons, permittivity and Born charges with their ground state (24 atoms, 36 k-points, further k-points of its own for the field's response): 53 s on 16 vCPUs (AMD EPYC).", "r²SCAN single point with band energies, 2 runs (24 atoms, 36 k-points, bands at 105 k-points): 17 to 21 s each on 16 vCPUs (AMD EPYC).", "r²SCAN single point with band energies, 2 runs (24 atoms, 36 k-points, bands at 11 k-points): 18 to 19 s each on 4 vCPUs (AMD EPYC).", "Together these used 27 vCPU-minutes."]}}